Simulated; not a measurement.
{"formula": "ZrRhPdGa", "space_group": "I-4m2", "property": "Bader charges", "method": {"name": "r²SCAN, with Bader's analysis of the density", "program": "our DFT code", "known_error": "In our tests on over 100 crystals, our DFT code's and VASP's mean charges of an element differed by 0.01 e in the median, and by about 0.3 e at most, in perchlorates, where our DFT code's match a calculation with all the electrons."}, "notes": ["A Bader charge is not an oxidation state: in a salt it's usually smaller, and in an alloy it also counts how the atoms share the space.", "Our own script averages the atoms' charges, and gives any maximum of the density on a bond between two like atoms of a non-metal or metalloid to those atoms.", "Electrons between the atoms, as in an electride, count as an atom's unless the density has a maximum there."], "structure": {"cell": {"a": 4.103, "c": 7.54}, "sites": [["Zr", "2a", 0, 0, 0], ["Rh", "2c", 0, 0.5, 0.25], ["Pd", "2d", 0, 0.5, 0.75], ["Ga", "2b", 0, 0, 0.5]], "relaxed_in": "r²SCAN", "starting_structure": "a calculated one from the Alexandria database"}, "values": {"mean_charges_e": {"Zr": 1.67, "Rh": -0.95, "Pd": -0.8, "Ga": 0.08}, "mean_basin_volumes_Å3": {"Zr": 12.6, "Rh": 18.7, "Pd": 17.9, "Ga": 14.2}}, "ground_state": {"method": "r²SCAN", "program": "our DFT code", "energy_above_hull_meV_per_atom": 40, "magnetic_order": "none"}, "run_times": {"this_property": ["Our DFT code, r²SCAN single point with Bader charges (4 atoms, 3,456 k-points): 37 s on 4 vCPUs (AMD EPYC)."]}}